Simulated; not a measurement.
{"film": "amorphous Ga–Zn oxide (Ga:Zn = 5:1)", "defect": "two H in an oxygen vacancy", "method": "Plane-wave PAW DFT in VASP 6.6.1, with the potentials In_d, Ga_d_GW, Zn, O and H, at 450 eV, in a periodic amorphous cell of about 72 metal atoms, made self-consistent at the one k-point (¼, ¼, ¼). Each run begins with a rough one in PBEsol, which in a charged cell gives a BRMIX warning, as it starts from neutral atoms. Every run is a single point at a structure that r²SCAN relaxed in our DFT code, in a cell that a learned potential had quenched. A defect's structure is a minimum from a search about one site. It needn't be the lowest there, nor its charge the stable one. The cell has one defect for about 100 O, and a uniform background cancels any charge. Its O are matched to the perfect film's by the least movement, which also names any vacant site, and a distance from the defect is from the nearest of that site and its H. r²SCAN and LAK are meta-GGAs, and HSE06 is a screened hybrid. A quadrupole coupling, as NMR sees it, is C_Q = eQV_zz/h, where V_zz is the largest principal value in size of the electric field gradient at the nucleus, with the atoms at rest and no spin. η is that tensor's asymmetry, from 0 to 1, and near 1 the sign of C_Q means little. Q is 2.85783 for ²H, −25.58 for ¹⁷O, 772 for ¹¹⁵In, 107 for ⁷¹Ga and 122 for ⁶⁷Zn, in mb (Pyykkö, Mol. Phys. 116, 1328, 2018), the last good to 8%. The cores are frozen, so their polarisation is left out. The atoms described are any H, any hydroxyl's O, the nearest metal to any H on metal and, where electrons are trapped, the nearby metal or pair of metals whose spheres gain most s electrons in r²SCAN. Beside an H, those must also match the metals that hold the electrons in our DFT code. If that leaves no O or no metal, the most changed one is added, which is that within 4 Å whose 1s level the defect moves most, up or down. In, Ga and Zn count as bonded to O within 2.65, 2.35 and 2.5 Å, and to H within 2.45, 2.2 and 2.25, and H to O within 1.3.", "film's_making": "The film is modelled by 8 cubic, periodic and stoichiometric cells of 174 atoms, with no surface and no hydrogen of their own. A learned potential cooled each from a melt, at 10 K/ps from 1,900 to 700 K, at no pressure. r²SCAN relaxed the cells to zero pressure, though a cube keeps a shear stress of about 1 GPa, and aged them: it put a vacancy (neutral, and +2) or a proton at each O, or a hydride beside each metal atom, relaxed, undid that and relaxed again, and kept any form that was over 0.04 eV lower with no O–O or metal–metal bond. A wider search can still find lower ones. A sputtered or ALD film isn't made so, and its structure may differ.", "known_errors": "Against PySCF's r²SCAN with all electrons in 11 small molecules, the gradients at In, Ga and Zn were on average 10 to 12% too small with the usual potentials, and 2 to 4% with semicore ones, which free the next s and p shells. With either they were about 4% too small at O, and 3% too large at H. In four cells of amorphous InGaZnO₄, semicore potentials raised In's by 10%, Ga's by 9% and Zn's by 4%. No value here is corrected for that. In five defects' cells with the usual potentials, a cutoff of 600 eV or four k-points moved an element's in r²SCAN by under 1% on average. No larger cell was tried, and no second code has repeated a film.", "lab_check": "Against seven measured couplings of Zn, Ga and O in crystalline oxides and hydroxides, r²SCAN's median miss was 20%, which misses our bar of 15%, LAK's 20% and HSE06's 18%. r²SCAN's were 20 to 26% too small at three Ga, 43% at the one Zn, and up to 17% too large at three O. With semicore potentials, which we tried afterwards, its median miss was 18%. We found none at In or H, or in a film.", "series": "Quadrupole couplings: pairs of H in oxygen vacancies in amorphous Ga–Zn oxide (Ga:Zn = 5:1)", "cell": {"name": "cell 8, site 132", "atoms_with_no_defect": "Ga60 Zn12 O102", "side_Å": 12.8, "film's_density_g/cm³": 5.2}, "charge": "+2", "hydrogen_is": "one H on metal and a hydroxyl", "metals_about_the_vacant_site_in_the_perfect_film": "Ga3", "atoms_within_4_Å_of_the_defect_or_described_below,_by_their_numbers_in_this_cell,_xyz_in_Å": "the vacant site: 0.61 0.43 0.27; H 173: 0.00 0.00 0.00; H 174: 1.38 2.53 -1.37; O 130: 0.74 2.61 -0.64; Ga 39: -0.58 1.26 -0.74; O 164: 1.90 0.11 1.59; Ga 59: 0.20 -0.62 1.91; Ga 50: 2.64 -0.33 0.02; O 98: 3.28 3.92 -1.75; Ga 11: 1.27 4.01 0.52; O 166: 3.21 0.82 -1.35; O 114: 2.03 2.33 -3.78; O 77: 0.43 -2.28 1.12; Ga 49: 0.58 -2.53 -0.71; O 144: -1.49 0.06 2.25; O 135: -2.19 1.67 0.00; O 74: -0.80 0.90 -2.51; O 104: 1.99 -1.50 -1.28; Ga 31: 3.79 2.60 -2.99; O 134: -0.92 -2.14 -1.73; O 112: 0.69 4.97 -3.03; O 96: 1.20 5.51 -0.50; Ga 46: 0.91 3.71 -4.29; O 155: 2.91 3.65 1.25; Ga 33: 2.35 5.53 -2.15; Zn 66: 4.34 3.43 -0.15; Ga 27: -1.51 -0.72 -3.05; Ga 19: -2.88 1.16 1.67; Zn 70: 2.94 1.15 2.86; Ga 58: 2.92 -0.52 -2.69; Zn 67: -1.16 5.04 -2.39; O 81: -2.13 3.31 -2.29; O 87: 1.24 1.69 3.75; O 146: 0.19 -0.83 3.81; O 138: 0.08 4.05 1.91; Ga 15: -2.73 -2.54 -1.04; O 148: -3.48 -1.77 0.57; O 131: 4.40 -0.78 0.27", "nuclei": [{"nucleus": "²H of atom 173", "is": "an H on metal", "neighbours_(and_how_many_O_each_metal_has)": "Ga at 1.58 Å (3 O), Ga at 2.02 Å (4 O); nearest O at 2.48 and 2.58 Å", "C_Q_MHz": {"r²SCAN": 0.083, "LAK": 0.087, "HSE06": 0.085}, "η": {"r²SCAN": 0.13, "LAK": 0.13, "HSE06": 0.14}}, {"nucleus": "²H of atom 174", "is": "a hydroxyl's H", "neighbours_(and_how_many_O_each_metal_has)": "nearest O at 0.973 and 2.38 Å; its O has Ga at 1.89 Å (4 O), Ga at 1.89 Å (3 O)", "C_Q_MHz": {"r²SCAN": 0.275, "LAK": 0.275, "HSE06": 0.275}, "η": {"r²SCAN": 0.1, "LAK": 0.11, "HSE06": 0.1}}, {"nucleus": "¹⁷O of atom 130", "is": "a hydroxyl's O", "neighbours_(and_how_many_O_each_metal_has)": "Ga at 1.89 Å (4 O), Ga at 1.89 Å (3 O); H at 0.973 Å", "from_the_defect_Å": 0.97, "in_the_perfect_film": "Ga at 1.81 Å (4 O), Ga at 1.82 Å (4 O), Zn at 2.09 Å (4 O)", "moved_from_there_Å": 0.81, "in_the_perfect_film_in_r²SCAN": {"C_Q_MHz": 5.23, "η": 0.51}, "C_Q_MHz": {"r²SCAN": 8.14, "LAK": 7.86, "HSE06": 8.3}, "η": {"r²SCAN": 0.53, "LAK": 0.64, "HSE06": 0.5}}, {"nucleus": "⁷¹Ga of atom 39", "is": "the nearest metal to an H on metal", "neighbours": "O at 1.82, 1.82 and 1.89 Å; H at 1.58 Å; nearest metal Ga at 3.12 Å", "from_the_defect_Å": 1.58, "in_the_perfect_film": "O at 1.81, 1.84, 1.85 and 1.86 Å; nearest metal Ga at 3.09 Å", "moved_from_there_Å": 0.28, "in_the_perfect_film_in_r²SCAN": {"C_Q_MHz": -9.6, "η": 0.85}, "C_Q_MHz": {"r²SCAN": 14.0, "LAK": 14.0, "HSE06": 14.6}, "η": {"r²SCAN": 0.34, "LAK": 0.3, "HSE06": 0.31}}], "other_atoms_within_4_Å": {"columns": "the atom (and its neighbours), its distance from the defect in Å, C_Q in MHz in the perfect film in r²SCAN, the same here in r²SCAN, LAK and HSE06, and η here in r²SCAN", "rows": ["O 164 (Ga2Zn, was Ga2Zn2) 1.88 2.17 5.65 5.24 5.86 0.34", "Ga 59 (4 O and 1 H, was 5 O) 1.99 12.2 -18.5 -18.5 -19.2 0.80", "Ga 50 (4 O, was 5 O) 2.19 20.5 -21.3 -21.5 -22.3 0.73", "O 98 (Ga2Zn) 2.38 5.92 5.34 5.01 5.51 0.56", "Ga 11 (4 O) 2.40 -15.5 12.1 12.3 12.8 0.96", "O 166 (Ga3) 2.50 2.56 2.19 2.04 2.23 0.48", "O 114 (Ga3) 2.50 4.77 4.31 3.99 4.47 0.21", "O 77 (Ga2Zn) 2.58 4.94 5.30 4.90 5.52 0.57", "Ga 49 (4 O) 2.69 10.0 10.1 10.0 10.4 0.51", "O 144 (Ga3) 2.70 4.24 4.71 4.29 4.98 0.63", "O 135 (Ga3) 2.75 5.18 5.27 4.78 5.54 0.39", "O 74 (Ga3) 2.79 4.73 4.31 3.98 4.51 0.31", "O 104 (Ga3) 2.80 5.42 5.45 5.06 5.67 0.35", "Ga 31 (5 O) 2.90 23.9 20.6 20.8 21.0 0.06", "O 134 (Ga3Zn) 2.90 1.86 -2.12 -1.93 -2.27 0.65", "O 112 (Ga2Zn) 3.04 5.67 6.06 5.63 6.24 0.09", "O 96 (Ga3) 3.11 3.67 4.08 3.77 4.25 0.78", "Ga 46 (4 O) 3.19 -19.7 17.9 17.9 -18.8 1.00", "O 155 (Ga2Zn) 3.23 4.48 4.34 3.94 4.57 0.82", "Ga 33 (5 O) 3.25 6.8 8.4 8.2 8.4 0.52", "Zn 66 (4 O) 3.32 17.6 -17.0 -17.4 -17.7 0.74", "Ga 27 (5 O) 3.47 -9.2 9.2 -9.1 -9.6 0.98", "Ga 19 (5 O) 3.53 10.9 11.6 11.7 11.9 0.83", "Zn 70 (4 O) 3.57 -26.3 -25.4 -25.6 -26.6 0.40", "Ga 58 (5 O) 3.66 -16.5 -18.6 -18.6 -19.3 0.56", "Zn 67 (4 O) 3.72 23.2 34.5 35.4 34.9 0.26", "O 81 (Ga2Zn) 3.72 5.55 5.70 5.44 5.80 0.26", "O 87 (Ga2Zn) 3.76 -4.89 -5.34 -5.07 -5.52 0.99", "O 146 (Ga4) 3.78 1.64 1.80 1.72 1.84 0.82", "O 138 (Ga2Zn) 3.84 5.67 5.32 4.93 5.48 0.39", "Ga 15 (5 O) 3.87 27.5 29.6 29.7 30.7 0.83", "O 148 (Ga2Zn) 3.94 5.46 5.25 4.85 5.44 0.38", "O 131 (Ga3) 3.98 5.32 5.10 4.71 5.30 0.38"]}, "run_times": ["r²SCAN ground state, with core levels and field gradients, in VASP, 2 runs (174 to 175 atoms): 509 to 838 s each on 16 vCPUs (Intel Xeon).", "LAK ground state, with core levels and field gradients, in VASP (175 atoms): 766 s on 16 vCPUs (AMD EPYC).", "HSE06 ground state, with core levels and field gradients, in VASP (175 atoms): 3,136 s on 16 vCPUs (Intel Xeon)."]}